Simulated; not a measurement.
{"formula": "GdSc(BO3)2", "space_group": "R-3", "property": "Mössbauer parameters", "of": {"nucleus": "155Gd"}, "method": {"name": "r²SCAN", "program": "dft", "known_error": "In our tests its isomer shifts missed 17 measured ones by 0.02 mm/s on average, of a range of 0.7."}, "notes": ["The parameters are for atoms at rest. Velocities are for the γ ray of 86.5 keV. The coupling is eQVzz, for the ground level's tabulated quadrupole moment Q of +1270 mb (Stone, IAEA, INDC(NDS)-0833, 2021).", "The isomer shift is against a source in SmPd₃, from the density at the nucleus by a straight line that is fitted to the measured shifts of 17 sites. Thirteen of those sites are in closely related silicides, and none is in an oxide. In our tests on three metals, Vzz was 0.4 to 1.6 times the measured one.", "Spin–orbit coupling is left out, which can move the gradients at and beside Gd. In our tests it moved some heavy elements' by next to nothing, and Bi's in Bi₂Se₃ by over half.", "The gradients are those of the magnetic state, whose order, uneven filling of the orbitals or slight distortion can give a site a gradient or an asymmetry that the structure's symmetry forbids.", "The remaining notes are on the crystal's structure and ground state.", "The gap in r²SCAN is typically 20 to 30% too narrow, by our tests.", "r²SCAN can choose the wrong magnetic order, or give one to a crystal that really has none."], "caution": "The crystal's structure or ground state is in some doubt; see the notes after the results.", "values": {"sites": {"Gd": {"isomer_shift_mm_per_s": 0.52, "quadrupole_coupling_mm_per_s": -4.48, "Vzz_1e21_V_per_m2": -10.2, "asymmetry": 0, "Vzz_axis": "along c"}}}, "structure": {"cell": {"a": 4.898, "c": 16.097}, "sites": [["Gd", "3a", 0, 0, 0], ["Sc", "3b", 0, 0, 0.5], ["B", "6c", 0, 0, 0.2439], ["O", "18f", 0.0252, 0.2929, 0.2454]], "relaxed_in": "r²SCAN", "starting_structure": "a guess, made by putting other elements into another crystal's structure, and relaxing or resizing it with learned potentials"}, "ground_state": {"method": "r²SCAN", "program": "dft", "energy_above_hull_meV_per_atom": 14, "magnetic_order": "ferromagnetic", "kind_of_order_is_decided_in_this_method": false}, "notes_on_the_results": {"notes": ["No hyperfine field is given, since in our tests at Eu and Gd its contact part was 3 to 8 times the whole measured field.", "The remaining notes are on the crystal's structure and ground state.", "The magnetic order is undecided, since the lowest states are too close to rank with confidence.", "The gap depends on the order: in r²SCAN and on the same k-points, another state, with opposed spins and no net moment, has a gap that is 0.08 eV wider."]}, "run_times": {"this_property": ["r²SCAN single point with electric field gradients (10 atoms, 8×8×8 k-mesh, spin-polarised): 22 s on 16 vCPUs (Intel Xeon)."]}}